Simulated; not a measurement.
{"formula": "EuSi", "space_group": "Cmcm", "property": "plasma frequency and Fermi velocity", "method": {"name": "r²SCAN", "program": "The DFT code and BoltzTraP2 26.3.1", "known_error": "In our tests on 28 metals, its plasma frequencies missed the measured ones by 13% in the median and were mostly too high, most of all in the magnets Fe and FeSn, at 1.7 and 2.6 times the measured."}, "notes": ["BoltzTraP2 interpolated the bands from 334 irreducible k-points. The sums over the Fermi surface are at 300 K, without spin–orbit coupling. The plasma frequency is Drude's, unscreened. All electrons are taken to have one mean free path λ, which isn't calculated. Correlations that make electrons heavier are left out.", "These are the figures of the magnetic order that is given, and can change much with that order.", "The remaining notes are on the crystal's structure and ground state.", "r²SCAN puts Eu's filled 4f levels too high, which narrows the gap of a compound of divalent Eu or closes it, and its volume can be 5% too small.", "r²SCAN can choose the wrong magnetic order in a metal."], "structure": {"cell": {"a": 4.577, "b": 11.075, "c": 3.937}, "sites": [["Eu", "4c", 0, 0.1419, 0.25], ["Si", "4c", 0, 0.4345, 0.25]], "relaxed_in": "r²SCAN", "starting_structure": "a calculated one from the Materials Project"}, "values": {"plasma_frequency_eV": 2.38, "rms_fermi_velocity_1e5_m_per_s": 2.67, "resistivity_times_mean_free_path_1e-16_ohm_m2": 26.9, "lowest_plasma_frequency_eV": 1.71, "highest_plasma_frequency_eV": 3.07, "resistivity_times_mean_free_path_along_best_axis_1e-16_ohm_m2": 17.1, "resistivity_times_mean_free_path_along_worst_axis_1e-16_ohm_m2": 37.9, "spin_polarisation_of_current_percent": 7}, "ground_state": {"method": "r²SCAN", "program": "dft", "energy_above_hull_meV_per_atom": 0, "magnetic_order": "ferromagnetic"}, "notes_on_the_results": {"notes": ["The plasma frequency is 3.07 eV along c, 2.14 along a and 1.71 along b, with a root mean square of 2.38.", "The resistivity times λ is 17.1 × 10⁻¹⁶ Ω m² along c, 37.2 along b and 37.9 along a, with a harmonic mean of 26.9.", "The mean plasma frequency is 1.74 eV for the majority spin and 1.62 eV for the minority spin, which add in squares. In these sums the two spins have 0.65 and 0.10 states per eV and atom, with root-mean-square velocities of 2.10 and 5.01 × 10⁵ m/s. With one relaxation time, the current's spin polarisation is 7%, in favour of the majority spin."]}, "run_times": {"this_property": ["r²SCAN single point with band energies, 3 runs (4 atoms, 2,160 k-points, spin-polarised): from 18 s (bands at 137 k-points) to 28 s (bands at 334 k-points) on 16 vCPUs (AMD EPYC), summing to 69 s.", "BoltzTraP2, band interpolation and Boltzmann transport, 2 runs (4 atoms, 18 bands): 11 s (137 irreducible k-points) and 12 s (334 irreducible k-points) on 4 vCPUs (Intel Xeon).", "Together these used 20 vCPU-minutes."]}}